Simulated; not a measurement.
{"formula": "YPt7Si2", "space_group": "I4/mmm", "property": "electric field gradients and quadrupole couplings", "method": {"name": "r²SCAN", "program": "dft", "known_error": "In our tests on 74 crystals, 83 quadrupole couplings of various elements lay typically 10% from the measured ones, and within 25% four times in five, though small ones can be far off."}, "notes": ["Spin–orbit coupling is left out, which can move the gradients at and beside Pt. In our tests it moved some heavy elements' by next to nothing, and Bi's in Bi₂Se₃ by over half."], "caution": "Some of these results are doubtful; see the notes after them.", "values": {"sites": null}, "structure": {"cell": {"a": 4.011, "c": 20.089}, "sites": [["Y", "2a", 0, 0, 0], ["Pt", "2b", 0, 0, 0.5], ["Pt", "4d", 0, 0.5, 0.25], ["Pt", "8g", 0, 0.5, 0.1074], ["Si", "4e", 0, 0, 0.3238]], "relaxed_in": "r²SCAN", "starting_structure": "a calculated one from the Alexandria database"}, "ground_state": {"method": "r²SCAN", "program": "dft", "energy_above_hull_meV_per_atom": 0, "magnetic_order": "none"}, "notes_on_the_results": {"notes": ["The gradients are for atoms at rest. Vzz is the tensor's principal value of largest size, in 10²¹ V/m², and η its asymmetry. A site's number counts its element's sites in the structure's order. None is given as a value, since a gradient at Pt didn't settle.", "At Pt1, Vzz = −22.7 along c and η = 0.", "The gradient at Pt2 didn't settle, since its Vzz of about −0.27 changes by 0.26 on a coarser mesh of k-points.", "At Pt3, Vzz = −8.48 at right angles to c and η = 0.15.", "By Löwdin's projections, Pt1's d orbitals hold 9.06 electrons, and dxy + dx²−y² − (dxz + dyz)/2 − dz² is +0.03, with z along the axis of Vzz; Pt3's d orbitals hold 9.02 electrons, and dxy + dx²−y² − (dxz + dyz)/2 − dz² is +0.12, with z along the axis of Vzz. These counts move charge from anions to cations, so they compare only between sites with like neighbours, and to about 0.03 electron. A positive imbalance makes Vzz more positive, but uneven p orbitals, which aren't counted, often outweigh it.", "Vzz at other sites: Y −0.67, Si +0.30.", "At another element's site that isn't called unsure, a coarser mesh of k-points may change the gradient by up to a quarter, or by 0.04 × 10²¹ V/m² where it is small."]}, "run_times": {"this_property": ["r²SCAN single point with electric field gradients (10 atoms, 2,700 k-points, 800 eV cutoff): 36 s on 16 vCPUs (AMD EPYC).", "r²SCAN single point with electric field gradients (10 atoms, 1,152 k-points, 800 eV cutoff): 67 s on 4 vCPUs (AMD EPYC).", "r²SCAN single point (10 atoms, 576 k-points): 23 s on 4 vCPUs (AMD EPYC).", "Together these used 16 vCPU-minutes."]}}